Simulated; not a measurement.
{"title": "A matched pair for the selective deposition of Mo: Mo(NMe₂)₄, with SiMe₂(NMe₂)₂ as the inhibitor, on Mo(110) and on SiO₂", "precursor": "Mo(NMe₂)₄ [tetrakis(dimethylamido)molybdenum]", "inhibitor": "SiMe₂(NMe₂)₂ [bis(dimethylamino)dimethylsilane]", "co-reactant": "H₂ [hydrogen]", "series": ["Selective deposition: each precursor, after SiMe₂(NMe₂)₂ [bis(dimethylamino)dimethylsilane], on two surfaces. The first is bare Mo(110), and the second is amorphous SiO₂ with 4.1 OH per nm²", "Selective deposition: Mo(NMe₂)₄ [tetrakis(dimethylamido)molybdenum], after each inhibitor, on two surfaces. The first is bare Mo(110), and the second is amorphous SiO₂ with 4.1 OH per nm²"], "method": "Plane-wave PAW DFT, on periodic slabs. Learned potentials quenched any glass and proposed the poses and paths, and r²SCAN+rVV10 refined the lowest, so it gives the structures, bond lengths and charges. The other functionals' energies are single points on those structures, with hybrids only where the slab has a gap. A lower pose or path may exist, and only a few sorts of first reaction were searched. On a layer those were up to three sorts at what is left of the surface, and one attack on the inhibitor.", "known_errors": "Such calculations failed our test of whether they predict a measured selectivity. A kinetic rule, which we fixed beforehand, turned their energies into a call of growth on one surface, on the other, or with no selectivity. It was right for 22 of 50 published cases (44%), where always saying “no selectivity” is right for 25. Of the 25 selective cases it got 6 and had 3 backwards, and it called 9 of the other 25 selective. Where all the functionals agreed it was right for 19 of 38. On 24 further cases it got 11, as does that same guess. This tests the slabs, the energies and that rule together, and says nothing of any one energy's accuracy. The simpler comparisons of rates that are given here weren't tested themselves, and neither they nor the methods' agreement should be read as a forecast of whether or where a film grows. Each surface is one small, ideal patch, which is taken to stay as it is. A rate is that of the most reactive site that was found, however scarce, so a face with few such sites can seem as reactive as one with many. Steps, grain boundaries, dirt, later reactions, the precursor's decomposition in the gas and the growth of nuclei are left out, so a ratio of first steps' rates isn't a film's selectivity. This method's transition states missed our check against measurements: r²SCAN+rVV10 put 18 of 19, mostly of small molecules on silicon and metals, lower against the gas than experiments do, and was off by 0.38 eV on average (76% of their mean size, or 3.7 decades in a rate at 250 °C), and rev-vdW-DF2 by 0.30 eV (59%). A second check judged r²SCAN+rVV10's mean errors by pass marks that we fixed beforehand. Its measurements are mostly of small molecules, and its desorptions mostly of weakly bound ones, near 200 K. The 55 free-energy barriers to desorption from metals were 22% off, mostly too high, which passes, but is no better than guessing one value for all (rev-vdW-DF2 was 30% off, mostly too low, and misses). Without Au and Ag r²SCAN+rVV10's error is 32%, which would miss. The 31 on bare oxides and graphite were 18% off, which passes (rev-vdW-DF2 was 29% off, and misses). The 20 prefactors of desorption were 1.5 decades off, mostly too high, which only just passes, but is no better than guessing one value for all. The 16 free-energy barriers to a first reaction on metals were 26% off, mostly too low, which misses (rev-vdW-DF2 was 26% off, mostly too low, and misses). The 14 free-energy barriers to a layer's decomposition on metals were 51% off, mostly too high, which misses, and is no better than guessing one value for all (rev-vdW-DF2 was 50% off, and misses). The worst was four times too high, in a perfect layer that left its fragments no free site, and 3 more layers gave no value. The 10 chances that a precursor reacts at a collision were 4.2 decades off, too high in 8, which misses, and is no better than guessing one value for all (rev-vdW-DF2 was 4.0 decades off, too high in 8, and misses). About half of those references are our estimates from the dose that saturates a face, whereas the calculation is for its best site. The 12 chances that H₂ or CH₄ reacts at a collision with a metal were 1.6 decades off, too high in 12, which passes (rev-vdW-DF2 was 1.0 decades off, too high in 10, and passes). The 43 full layers' densities were 27% off, which misses. On metals the outcome was right for 42 of 43 molecules that react on heating, and 18 of 27 that leave whole, which misses. Another 5 of its slowest cases hadn't ended. No rate was checked for a precursor of Mo, Ru or Hf, on a native oxide, or for any precursor on a layer. The SiO₂ slab isn't in its lowest form. The values here count from the slab as it was prepared, unless they say otherwise.", "definitions": "Energies are electronic ones, in eV, with no zero-point term. A binding energy, a top and a reaction energy count from the surface and the molecule apart, and are negative where they lie lower. A reaction's top is its highest saddle, or what stands in for one, and its products may lie higher still. Its barrier is that top above the whole molecule's bound state, as it's given. No barrier was searched between that state and the gas or a path's start, so the desorption barrier is taken as the binding's size. A reaction's values are those of the site where its path was followed, and its product may lie lower at another. A table of the fastest reaction's rates takes each method's own fastest at each temperature. But on a layer each reaction's way in from the gas was followed too, and gives the top where it's the harder step. A layer's loss counts from the intact layer, with any co-reactant apart. It's that of one of the better-held molecules, so a weaker one may go sooner, and the last ones later. A method that has no value for it is given r²SCAN+rVV10's in the fates. Those and the uptakes are a freshly dosed layer's, before any co-reactant. A star marks what is bound to the surface, and ·H a molecule or ligand that has taken up a hydrogen.", "rates": {"about": "Rates are by transition-state theory, from each named method's energies on r²SCAN+rVV10's structures, with a value for each temperature. The spread is the range of the methods' logarithms. rev-vdW-DF2 and optB88-vdW are close kin, so their agreement shows little. Gases are ideal, with their translation, rigid rotation, symmetry number and spin. Calculated vibrations are r²SCAN+rVV10's harmonic ones, of the whole molecule and of the surface's light atoms that it engages. A small imaginary one counts as real, and any under 50 cm⁻¹ is raised to that. Estimated vibrations come from a rule of ours, which turns a gas's rigid motions into soft vibrations and is fitted to calculated ones, so their prefactors are only typical ones. On 919 calculated states, most of them outside that fit, it misses the free energy's thermal part by 12% on average (about 13-fold in a rate at 280 °C), and by far more with bulky ligands, so it's shifted to match a like calculated state where there is one. For a bulky precursor that is bonded or reacting on an insulator's layer, that shift instead comes from fits of ours to how tightly its structure is held, made on about 4,000 calculated states. With each face left out in turn, they miss those states' thermal part by 5% on average (about threefold in a rate at 250 °C). They're less sure in the most crowded states, and at a top that is no saddle. On a conductor's layer the same fits are used, and are less sure, since they were made on insulators. They're corrected there by half of their mean miss on the clean face, for that precursor or else for others. Every site is taken to cover 0.2 nm², to match the calculated one, to ignore its neighbours and to trap each molecule that strikes it while it's empty. Desorption follows from that by detailed balance. “At once” marks a constant over kT/h, about 10¹³ s⁻¹, where this theory fails and no spread is given. A reaction's rate is how fast an unreacted site is converted for good, if that were its only reaction. A product can fall back until its by-product leaves, or until a further step uses it up, which is assumed to take a second. Only the time that a site spends unreacted is counted, so a rate can exceed that step's. A reaction with no barrier, whose product lies below the bound molecule, is taken straight from the gas, with no wait as that molecule, so its rate is an upper limit. A layer's group that leaves as a molecule counts as lost only once it's in the gas. An H atom that splits off an arriving molecule on a metal is assumed not to return. The rate includes the wait for a molecule, so it can't exceed the collisions, and methods that all reach that limit may still differ on the barrier. Tunnelling, other conformers and a weakly bound molecule's free gliding are left out, so the spread isn't the whole error. These are single steps on an ideal face, and not rates of growth.", "celsius": [150, 250, 350], "pressures_Pa": {"inhibitor": 100, "co-reactant": 100}}, "surfaces": {"Mo(110)": {"is": "bare Mo(110)", "work_function_eV": {"r²SCAN+rVV10": 4.74}}, "SiO₂": {"is": "amorphous SiO₂ with 4.1 OH per nm²", "note": "This is one patch of 1.5 nm² of one glass, whose sites differ from each other and from other patches'. It has strained small rings, and hollows about 5 Å deep.", "slab's_band_edges_from_the_vacuum_eV": {"r²SCAN+rVV10": {"highest_filled": -8.15, "lowest_empty": -1.93}, "HSE06-D3(BJ)": {"highest_filled": -9.09, "lowest_empty": -1.75}}}}, "precursor_on_the_clean_surfaces": {"Mo(110)": {"doubts": ["Some of these results are doubtful; see the notes after them."], "whole_molecule": {"held_by": "4 bonds between its Mo and the face's Mo and 3 bonds between its N and the face's Mo", "shortest_distances_Å": {"its Mo to the face's Mo": 2.58, "its N to the face's Mo": 2.17}, "its_most_stretched_bond": "Mo–N, by 21%", "bader_charge_of_the_bound_molecule_e": -1.09, "binding_energy_eV": {"r²SCAN+rVV10": -4.32, "rev-vdW-DF2": -3.89, "optB88-vdW": -3.87, "spread": "0.45 eV (10%)"}, "vibrations": "calculated", "desorption": {"log10_prefactor_per_second_at_250_C": 22.2, "log10_rate_constant_per_second": {"r²SCAN+rVV10": [-28.9, -19.1, -12.5], "rev-vdW-DF2": [-23.8, -15.0, -9.1], "optB88-vdW": [-23.6, -14.8, -8.9], "spread": [5.3, 3.6]}}}, "fastest_reaction_by_r²SCAN+rVV10_at_250_C": {"equation": "Mo(NMe₂)₄ → C₈H₂₃MoN₄* + H*, by C–H scission", "doubts": ["Some of these results are doubtful; see the notes after them."], "sort": "scission of one of its C–H bonds", "lengths_at_its_top_Å": {"C–H, parting": 1.52}, "bader_charge_of_the_gas's_atoms_at_its_end_e": -1.89, "reaction_energy_eV": {"r²SCAN+rVV10": -5.67, "rev-vdW-DF2": -5.12, "optB88-vdW": -4.99, "spread": "0.68 eV (12%)"}, "vibrations": "calculated and estimated", "log10_prefactor_per_second_at_250_C": 13.0, "notes_on_the_results": {"doubts": ["Its reaction energy is that of a lower form of the product, to which no way was calculated."]}}, "other_reactions": [{"equation": "Mo(NMe₂)₄ → Mo(NMe₂)₃* + NMe₂*", "doubts": ["Some of these results are doubtful; see the notes after them."], "r²SCAN+rVV10": {"reaction_energy_eV": -5.16}, "notes_on_the_results": {"doubts": ["One of its bonds parts where no saddle was located, so its saddle is that of another stage."]}}], "notes_on_the_results": {"doubts": ["The bound molecule has a bond far longer than in the gas (Mo–N, by 21%), so it's only loosely called whole."]}}, "SiO₂": {"cell": "1.45 nm², 101 atoms before the gas, 1×1 k-points and 540 eV", "whole_molecule": {"held_by": "2 hydrogen bonds between its N and the face's H", "shortest_distances_Å": {"its N to the face's H": 1.6}, "bader_charge_of_the_bound_molecule_e": 0.19, "binding_energy_eV": {"r²SCAN+rVV10": -1.38, "rev-vdW-DF2": -1.27, "optB88-vdW": -1.58, "ωB97M-V": -1.3}, "vibrations": "calculated", "desorption": {"log10_prefactor_per_second_at_250_C": 19.6, "log10_rate_constant_per_second": {"r²SCAN+rVV10": [4.1, 7.1, 9.1], "rev-vdW-DF2": [5.4], "optB88-vdW": [1.8, 7.5], "HSE06-D3(BJ)": [3.7, 6.7, 8.8], "ωB97M-V": [5.1, 7.9, 9.8]}}}, "fastest_reaction_by_r²SCAN+rVV10_at_250_C": {"equation": "O–H* + Mo(NMe₂)₄ → O–Mo(NMe₂)₃* + HNMe₂", "doubts": ["Some of these results are doubtful; see the notes after them."], "sort": "exchange of its NMe₂ with the face's O–H", "reaction_energy_with_the_by_product_in_the_gas_eV": {"r²SCAN+rVV10": -1.19, "rev-vdW-DF2": -1.06, "optB88-vdW": -1.35, "HSE06-D3(BJ)": -1.28, "ωB97M-V": -1.29, "spread": "0.29 eV (24%)"}, "desorption_barrier_of_the_by_product_eV": {"r²SCAN+rVV10": 0.58, "rev-vdW-DF2": 0.45, "optB88-vdW": 0.6, "HSE06-D3(BJ)": 0.39, "ωB97M-V": 0.6, "spread": "0.21 eV (36%)"}, "vibrations": "calculated", "notes_on_the_results": {"doubts": ["No barrier was found on the path to its product, so its rate is an upper limit."]}}}}, "inhibitor_on_the_clean_surfaces": {"Mo(110)": {"doubts": ["Some of these results are doubtful; see the notes after them."], "whole_molecule": {"held_by": "2 bonds between its N and the face's Mo, 2 bonds between its Si and the face's Mo and 2 bonds between its C and the face's Mo", "shortest_distances_Å": {"its N to the face's Mo": 2.25, "its Si to the face's Mo": 2.76, "its C to the face's Mo": 2.63}, "its_most_stretched_bond": "Si–N, by 16%", "binding_energy_eV": {"r²SCAN+rVV10": -1.84, "rev-vdW-DF2": -1.55, "optB88-vdW": -1.46, "spread": "0.38 eV (21%)"}, "vibrations": "calculated", "desorption": {"log10_prefactor_per_second_at_250_C": 21.4, "log10_rate_constant_per_second": {"r²SCAN+rVV10": [-0.8, 3.5, 6.3], "rev-vdW-DF2": [2.6, 6.2, 8.7], "optB88-vdW": [3.7, 7.1, 9.4], "spread": [3.6, 3.1]}}}, "fastest_reaction_by_r²SCAN+rVV10_at_250_C": {"equation": "SiMe₂(NMe₂)₂ → C₆H₁₇N₂Si* + H*, by C–H scission", "doubts": ["Some of these results are doubtful; see the notes after them."], "sort": "scission of one of its C–H bonds", "lengths_at_its_top_Å": {"C–H, parting": 1.44}, "bader_charge_of_the_gas's_atoms_at_its_end_e": -1.15, "reaction_energy_eV": {"r²SCAN+rVV10": -2.79, "rev-vdW-DF2": -2.43, "optB88-vdW": -2.37, "spread": "0.42 eV (15%)"}, "vibrations": "calculated and estimated", "log10_prefactor_per_second_at_250_C": 13.2, "notes_on_the_results": {"doubts": ["Its reaction energy is that of a lower form of the product, to which no way was calculated."]}}, "other_reactions": [{"equation": "SiMe₂(NMe₂)₂ → SiMe₂(NMe₂)* + NMe₂*", "doubts": ["Some of these results are doubtful; see the notes after them."], "r²SCAN+rVV10": {"reaction_energy_eV": -2.49}, "notes_on_the_results": {"doubts": ["On its path the molecule comes near its periodic image, so the values include that contact."]}}], "notes_on_the_results": {"doubts": ["The bound molecule comes within 3.0 Å of its periodic image, so its energy includes that contact."]}}, "SiO₂": {"cell": "1.45 nm², 101 atoms before the gas, 1×1 k-points and 540 eV", "whole_molecule": {"held_by": "2 hydrogen bonds between its N and the face's H", "shortest_distances_Å": {"its N to the face's H": 1.6}, "bader_charge_of_the_bound_molecule_e": 0.17, "binding_energy_eV": {"r²SCAN+rVV10": -1.3, "rev-vdW-DF2": -1.23, "optB88-vdW": -1.45, "HSE06-D3(BJ)": -1.28, "ωB97M-V": -1.21, "spread": "0.24 eV (18%)"}, "vibrations": "calculated", "desorption": {"log10_prefactor_per_second_at_250_C": 20.2, "log10_rate_constant_per_second": {"r²SCAN+rVV10": [5.7, 8.5, 10.3], "rev-vdW-DF2": [6.5, 9.1, 10.9], "optB88-vdW": [3.9, 7.0, 9.1], "HSE06-D3(BJ)": [5.9, 8.6, 10.4], "ωB97M-V": [6.7, 9.3, 11.0], "spread": [2.8, 2.3, 1.9]}}}, "fastest_reaction_by_r²SCAN+rVV10_at_250_C": {"equation": "O–H* + SiMe₂(NMe₂)₂ → O–SiMe₂(NMe₂)* + HNMe₂", "sort": "exchange of its NMe₂ with the face's O–H", "lengths_at_its_top_Å": {"O–H, parting": 1.95, "H–N, forming": 1.02, "Si–O, forming": 2.2}, "desorption_barrier_of_the_by_product_eV": {"r²SCAN+rVV10": 0.41, "rev-vdW-DF2": 0.37, "optB88-vdW": 0.54, "HSE06-D3(BJ)": 0.41, "ωB97M-V": 0.45, "spread": "0.17 eV (41%)"}, "vibrations": "calculated", "log10_prefactor_per_second_at_250_C": 11.3}}}, "inhibitor_layers": {"Mo(110)": {"form": "a layer of SiC₆H₁₇N₂ from SiMe₂(NMe₂)₂, held by C–Mo and N–Mo bonds (SiMe₂(NMe₂)₂ → SiC₆H₁₇N₂* + ½ H₂)", "doubts": ["Some of these results are doubtful; see the notes after them."], "molecules_in_the_cell": 3, "molecules_per_nm2": 2.0, "height_Å": 5.6, "bonds_to_the_face": {"C–Mo": {"for_each_molecule": 2.3, "mean_Å": 2.39}, "N–Mo": {"for_each_molecule": 1.7, "mean_Å": 2.5}}, "share_of_the_face_hidden_from_above": 0.94, "widest_opening_from_above_Å": 1.3, "energy_of_adding_the_first_eV": {"r²SCAN+rVV10": -2.08, "rev-vdW-DF2": -1.85, "optB88-vdW": -1.8, "spread": "0.28 eV (13%)"}, "loss_by_heat": {"equation": "C₆H₁₇N₂Si* → CH₂* + C₅H₁₅N₂Si*", "doubts": ["Only the scission of one of each molecule's Si–C bonds was searched. Its other bonds may part far sooner.", "Some of these results are doubtful; see the notes after them."], "reaction_energy_eV": {"r²SCAN+rVV10": -0.36, "rev-vdW-DF2": -0.3, "optB88-vdW": -0.18, "spread": "0.18 eV (50%)"}, "vibrations": "calculated and estimated", "log10_rate_of_crossing_its_top_per_molecule_per_second": {"r²SCAN+rVV10": [10.2, 11.1], "rev-vdW-DF2": [11.1, 11.4], "optB88-vdW": [9.7, 10.3]}, "notes_on_the_results": {"doubts": ["By r²SCAN+rVV10 at 250 °C its product mostly falls back, so its rate of crossing is an upper limit on its decomposing by this path.", "In C₆H₁₇N₂Si* → CH₂* + C₅H₁₅N₂Si* nothing was followed to the gas. Its products lie where the path ended, which may be far above their lowest places. So the molecule may decompose nearly as fast as it crosses that top."]}}, "notes_on_the_results": {"doubts": ["The program warned of the cell with 4 molecules (density in vacuum)."]}}, "SiO₂": {"form": "a layer of SiC₄H₁₂N from SiMe₂(NMe₂)₂, held by Si–O bonds, in place of some of the face's H (SiMe₂(NMe₂)₂ + H* → SiC₄H₁₂N* + C₂H₇N)", "molecules_in_the_cell": 3, "molecules_per_nm2": 2.1, "height_Å": 3.8, "bonds_to_the_face": {"Si–O": {"for_each_molecule": 1.0, "mean_Å": 1.68}}, "share_of_the_face_hidden_from_above": 0.74, "widest_opening_from_above_Å": 4.0, "widest_opening_with_one_missing_Å": 6.1, "face's_protons_left_in_the_cell": {"O–H": 3}, "energy_of_adding_the_first_eV": {"r²SCAN+rVV10": -1.47, "rev-vdW-DF2": -1.4, "optB88-vdW": -1.56, "HSE06-D3(BJ)": -1.49, "ωB97M-V": -1.41, "spread": "0.16 eV (11%)"}, "loss_by_heat": {"equation": "C₄H₁₂NOSi* + H* → C₄H₁₃NOSi", "doubts": ["Some of these results are doubtful; see the notes after them."], "reaction_energy_with_the_by_product_in_the_gas_eV": {"r²SCAN+rVV10": 2.52, "rev-vdW-DF2": 2.26, "optB88-vdW": 2.59, "HSE06-D3(BJ)": 2.54, "ωB97M-V": 2.56, "spread": "0.33 eV (13%)"}, "vibrations": "calculated", "log10_rate_per_molecule_per_second": {"r²SCAN+rVV10": [-11.2, -6.6, -3.4], "rev-vdW-DF2": [-9.2, -4.9, -2.0], "optB88-vdW": [-10.5, -5.7, -2.6], "HSE06-D3(BJ)": [-10.9, -6.3, -3.2], "ωB97M-V": [-10.9, -6.3, -3.2], "spread": [2.0, 1.7, 1.4]}, "notes_on_the_results": {"doubts": ["Another proposed path, which might be lower, came to nothing in DFT.", "A path with a saddle 0.22 eV lower was passed over, for its poorer product or its other stages.", "The layer is crowded, in that its weakest molecule gains 0.5 eV less than a lone one in r²SCAN+rVV10. Any one molecule's loss can relieve that, so a fast loss may only thin the layer."]}}, "loss_by_H₂": {"equation": "C₄H₁₂NSi* + H₂ → C₄H₁₃NSi + H*", "doubts": ["Some of these results are doubtful; see the notes after them."], "reaction_energy_with_the_by_product_in_the_gas_eV": {"r²SCAN+rVV10": 1.38, "rev-vdW-DF2": 1.21, "optB88-vdW": 1.52, "HSE06-D3(BJ)": 1.34, "ωB97M-V": 1.49, "spread": "0.31 eV (22%)"}, "vibrations": "calculated", "log10_rate_per_molecule_per_second": {"r²SCAN+rVV10": [-27.7, -21.8, -17.7], "rev-vdW-DF2": [-26.4, -20.7, -16.8], "optB88-vdW": [-27.9, -21.9, -17.8], "HSE06-D3(BJ)": [-27.3, -21.4, -17.4], "ωB97M-V": [-30.0, -23.6, -19.2], "spread": [3.6, 2.9, 2.4]}, "notes_on_the_results": {"doubts": ["The layer is crowded, in that its weakest molecule gains 0.5 eV less than a lone one in r²SCAN+rVV10. Any one molecule's loss can relieve that, so a fast loss may only thin the layer."]}}}}, "precursor_on_a_full_layer": {"Mo(110)": {"note": "These take the layer as given, though r²SCAN+rVV10 doesn't show it to stay at 150 or 250 or 350 °C.", "cell": "1.54 nm², with 166 atoms in the slab and its layer, 2×2 k-points and a cutoff of 510 eV", "whole_molecule": {"held_by": "no bond or hydrogen bond, going by distances", "shortest_distances_Å": {"its H to an inhibitor's H": 2.08}, "height_of_its_Mo_above_the_undisturbed_layer's_highest_heavy_atom_Å": 2.9, "bader_charge_of_the_bound_molecule_e": 0.0, "binding_energy_eV": {"r²SCAN+rVV10": -0.55, "rev-vdW-DF2": -0.46, "optB88-vdW": -0.72, "spread": "0.26 eV (47%)"}, "vibrations": "estimated", "desorption": {"log10_rate_constant_per_second": {"r²SCAN+rVV10": ["at once", "at once", "at once"], "rev-vdW-DF2": ["at once", "at once", "at once"], "optB88-vdW": [11.4, 12.8, "at once"]}}}, "fastest_reaction_by_r²SCAN+rVV10_at_250_C": {"equation": "Mo(NMe₂)₄ → C₈H₂₃MoN₄* + H*, by C–H scission", "doubts": ["Some of these results are doubtful; see the notes after them."], "sort": "scission of one of its C–H bonds", "lengths_at_its_top_Å": {"C–H, parting": 1.82}, "reaction_energy_eV": {"r²SCAN+rVV10": 0.04, "rev-vdW-DF2": 0.22, "optB88-vdW": -0.11, "spread": "0.33 eV"}, "vibrations": "estimated", "log10_prefactor_per_second_at_250_C": 12.2, "notes_on_the_results": {"doubts": ["By r²SCAN+rVV10 at 250 °C its H could return within a second, so its rate holds only if that H is carried off.", "Its product has a MoC₈H₂₃N₄ with no bond to the face or the layer. Whether that would stay wasn't calculated.", "The search moved inhibitors by up to 1.9 Å across the face, and the energies include that. No barrier to those moves was calculated, so the layer may block more than this shows."]}}, "other_reactions": [{"equation": "Mo(NMe₂)₄ → Mo(NMe₂)₃* + NMe₂*", "doubts": ["Some of these results are doubtful; see the notes after them."], "r²SCAN+rVV10": {"reaction_energy_eV": 0.41}, "notes_on_the_results": {"doubts": ["At 250 °C its product mostly falls back.", "Its saddle wasn't followed down to the reactants and the products.", "Its product has a MoC₆H₁₈N₃ with no bond to the face or the layer. Whether that would stay wasn't calculated.", "The search moved inhibitors by up to 4.3 Å across the face, and the energies include that. No barrier to those moves was calculated, so the layer may block more than this shows.", "The single point of the reaction's top lies 0.21 eV below the run that made its structure, so the two are probably in different electronic states."]}}]}, "SiO₂": {"cell": "1.45 nm², with 152 atoms in the slab and its layer, 1×1 k-points and a cutoff of 540 eV", "doubts": ["Some of these results are doubtful; see the notes after them."], "whole_molecule": {"held_by": "no bond or hydrogen bond, going by distances", "shortest_distances_Å": {"its N to an inhibitor's H": 2.55}, "height_of_its_Mo_above_the_undisturbed_layer's_highest_heavy_atom_Å": 2.1, "bader_charge_of_the_bound_molecule_e": 0.01, "binding_energy_eV": {"r²SCAN+rVV10": -0.65, "rev-vdW-DF2": -0.55, "optB88-vdW": -0.89, "HSE06-D3(BJ)": -0.67, "ωB97M-V": -0.82, "spread": "0.34 eV (52%)"}, "vibrations": "estimated", "desorption": {"log10_rate_constant_per_second": {"r²SCAN+rVV10": [12.2, "at once", "at once"], "rev-vdW-DF2": ["at once", "at once", "at once"], "optB88-vdW": [9.3, 11.1, 12.3], "HSE06-D3(BJ)": [12.0, "at once", "at once"], "ωB97M-V": [10.2, 11.9, 12.9]}}}, "notes_on_the_results": {"doubts": ["D3's coefficients for Mo switch near these structures, by a step of about 0.12 eV for each such atom, so HSE06-D3(BJ)'s values are less sure."]}}}, "precursor_on_a_layer_with_one_molecule_missing": {"SiO₂": {"cell": "1.45 nm², with 135 atoms in the slab and its layer, 1×1 k-points and a cutoff of 540 eV", "doubts": ["Some of these results are doubtful; see the notes after them."], "whole_molecule": {"held_by": "no bond or hydrogen bond, going by distances", "shortest_distances_Å": {"its H to an inhibitor's H": 2.18}, "height_of_its_Mo_above_the_undisturbed_layer's_highest_heavy_atom_Å": 1.3, "bader_charge_of_the_bound_molecule_e": 0.01, "binding_energy_eV": {"r²SCAN+rVV10": -0.69, "rev-vdW-DF2": -0.66, "optB88-vdW": -1.01, "HSE06-D3(BJ)": -0.84, "spread": "0.35 eV (51%)"}, "vibrations": "estimated", "desorption": {"log10_rate_constant_per_second": {"r²SCAN+rVV10": [11.7, "at once", "at once"], "rev-vdW-DF2": [12.2, "at once", "at once"], "optB88-vdW": [8.0, 11.4], "HSE06-D3(BJ)": [11.7, 12.8]}}}, "fastest_reaction_by_r²SCAN+rVV10_at_250_C": {"equation": "O–H* + Mo(NMe₂)₄ → O–Mo(NMe₂)₃* + HNMe₂", "sort": "exchange of its NMe₂ with the face's O–H", "lengths_at_its_top_Å": {"O–H, parting": 1.12, "H–N, forming": 1.38, "Mo–O, forming": 2.75}, "reaction_energy_with_the_by_product_in_the_gas_eV": {"r²SCAN+rVV10": -0.6, "rev-vdW-DF2": -0.49, "optB88-vdW": -0.85, "HSE06-D3(BJ)": -0.73, "spread": "0.36 eV (60%)"}, "desorption_barrier_of_the_by_product_eV": {"r²SCAN+rVV10": 0.46, "rev-vdW-DF2": 0.32, "optB88-vdW": 0.5, "HSE06-D3(BJ)": 0.36, "spread": "0.18 eV (39%)"}, "vibrations": "calculated and estimated", "log10_prefactor_per_second_at_250_C": 11.1, "notes_on_the_results": {"doubts": ["The search met a form of the layer that lies 0.30 eV below the one that it was given, and its energies count from that."]}}, "other_reactions": [{"equation": "O–[C₄H₁₂NSi]* + Mo(NMe₂)₄ → O–Mo(NMe₂)₃* + [C₄H₁₂NSi]NMe₂, where the inhibitor's group is in square brackets", "doubts": ["Some of these results are doubtful; see the notes after them."], "r²SCAN+rVV10": {"reaction_energy_with_the_by_product_in_the_gas_eV": 0.87}, "notes_on_the_results": {"doubts": ["Its saddle wasn't followed down to the reactants and the products.", "The search met a form of the layer that lies 0.30 eV below the one that it was given, and its energies count from that."]}}], "notes_on_the_results": {"doubts": ["The search met a form of the layer that lies 0.35 eV below the one that it was given, and its energies count from that.", "D3's coefficients for Mo switch near these structures, by a step of about 0.10 eV for each such atom, so HSE06-D3(BJ)'s values are less sure."]}}}, "comparison": {"about": "These are calculated steps on ideal slabs, and no forecast of whether or where a film grows, even where the methods agree. A rule that we built on such steps called 22 of 50 published cases of selective deposition rightly (44%), where always saying “no selectivity” gets 25. What follows comes from the same states as the rates above. The precursor's uptake is how often an empty site gains it for at least a second. Where the bound molecule stays that long, every collision is assumed to count, less any that a calculated saddle before that state turns back. Otherwise it's the collisions times the chance of its likeliest reaction that leaves its central atom there. It has a range where a product can fall back or carry that atom off, or where the whole molecule, if it ignored its neighbours, would fill most sites but leaves within a second, as the further step that uses that state up takes a second or no time. Where r²SCAN+rVV10 has a by-product leave within that second, its calculated exit is the further step, and gives no range. By our own criterion the inhibitor stays where a lone molecule takes the layer's form within 100 s at 100 Pa, and then can't return to the gas within a second. A form that loses an H to a metal, or an acidic one to a bare metallic nitride's N or a metal's adsorbed O (whose hop to the metal is assumed), stays instead unless it's over 0.2 eV uphill in free energy, with that H adsorbed or gone as H₂ at 0.1 Pa, and always where we lack the H's energy. The layer is then taken to be complete, unless heat removes one of its molecules, or takes one over the top of a scission on a metal (other than a β hydrogen's), within a second, which may only thin it, and the precursor then has no rate. Nor has it where a form that wouldn't last crosses such a top, or loses one of two fragments other than H, sooner than it returns to the gas. Otherwise, where no form stays the surface is taken to be clean, though a few molecules may still break there, and where only another form does, whose layer wasn't calculated, the precursor has no rate. A layer is full by our own cut-off on what a further molecule gains, and a missing molecule's site is as it was before the inhibitor came. Further bonds, cross-links and reactions of a molecule's leftover ligands are left out, and only a few sorts of loss were searched. A form that has given off a by-product is assumed not to return, though on a hydroxylated oxide it might, by taking a neighbouring OH's proton.", "the_inhibitor's_fate": {"Mo(110)": {"note": "These leave out a possible way of decomposing, which wasn't searched.", "r²SCAN+rVV10": ["thins or decomposes", "thins or decomposes", "thins or decomposes"], "rev-vdW-DF2": ["thins or decomposes", "thins or decomposes", "thins or decomposes"], "optB88-vdW": ["thins or decomposes", "thins or decomposes", "thins or decomposes"]}, "SiO₂": {"r²SCAN+rVV10": ["stays", "stays", "stays"], "rev-vdW-DF2": ["stays", "stays", "stays"], "optB88-vdW": ["stays", "stays", "stays"], "HSE06-D3(BJ)": ["stays", "stays", "stays"], "ωB97M-V": ["stays", "stays", "stays"]}}, "log10_of_the_precursor's_uptake_on_Mo(110)_over_that_on_SiO₂": {"without the inhibitor": {"r²SCAN+rVV10": [0.0, 0.0, 0.0], "rev-vdW-DF2": [0.0, 0.0, 0.0], "optB88-vdW": [0.0, 0.0, 0.0], "spread": [0.0, 0.0, 0.0]}}, "at_250_C": {"the inhibitor": "By r²SCAN+rVV10, on Mo(110) the inhibitor thins or decomposes, and on SiO₂ it stays. On Mo(110) heat breaks up a better-held molecule of the layer in very roughly 10^-11 s (C₆H₁₇N₂Si* → CH₂* + C₅H₁₅N₂Si*, -0.4 eV), though its fragments may rejoin. What that leaves can differ from the calculated gap. On SiO₂ one more molecule would still lower the free energy, by up to 0.5 eV, so a real layer may be denser, and may block better. On SiO₂ each of its molecules keeps a reactive group on its Si, whose further reactions are left out.", "without the inhibitor": "By r²SCAN+rVV10, on Mo(110) the precursor binds by 4.3 eV and stays, and is assumed to be taken up at every collision, which is an upper limit, as any barrier on its way in is left out. On Mo(110) its bound state already has a bond far longer than in the gas, and so is partly reacted. On SiO₂ the precursor is taken up by reacting (O–H* + Mo(NMe₂)₄ → O–Mo(NMe₂)₃* + HNMe₂), at about 10^4 s⁻¹. On SiO₂ DFT didn't search for a barrier on the way to that path's start, so the rate may be too high. Its calculated uptake is within tenfold on the two by all 3 methods. It's over 1 s⁻¹ on both by all 3 methods."}}, "run_times": {"about": "Measured hours of all the calculations that this pair draws on, most of which other records share. A card is a GPU.", "programs": ["dft", "dft", "PET-MAD-S 1.6.0", "dft-python", "simple-dftd3 1.7"], "r²SCAN+rVV10": {"core_hours": 1778.14, "card_hours": 1.32}, "rev-vdW-DF2": {"core_hours": 165.88}, "optB88-vdW": {"core_hours": 175.0}, "HSE06-D3(BJ)": {"core_hours": 146.4, "card_hours": 0.1}, "ωB97M-V": {"core_hours": 352.54, "card_hours": 0.19}, "searches, and other runs": {"core_hours": 644.06, "card_hours": 0.24}}}